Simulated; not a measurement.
{"formula": "K2BrCl", "space_group": "R-3m", "property": "orbital make-up of the electronic states", "method": {"name": "r²SCAN+rVV10, with Löwdin's projections of the states", "program": "our DFT code", "known_error": "In our tests on 61 crystals, our DFT code and VASP agreed within 0.05 eV on a centre and 1 point on a share nine times in ten, but another choice of orbitals often changes a share by 10 to 60% of itself, and typically moves a centre by 0.1 eV, or by 0.3 for an early metal's d and 0.7 for a metal's p."}, "notes": ["Our DFT code projects the states on free atoms' orbitals, made orthogonal by Löwdin's method, and our own script averages over energy, so counts and shares are approximate.", "A shell's centre is the mean energy of the middle 80% of its filled states, over all its element's atoms, and its marks are the means around their 10% and 90% points. Its count includes its share of the bonds, so a formally empty shell has one too.", "Energies are from the valence-band top, and states are counted down to −17 eV. A shell may have gaps between its marks, so its centre is a mean and needn't be a level. Weight in a distant band can pull a mark far out, and the centre too.", "The shares of the highest filled and the lowest empty state are means over any states that are degenerate with them. Those within 0.3 eV can differ, since a flatter band nearby can outweigh that state.", "These states are calculated without spin–orbit coupling, which would split Br 4p.", "The remaining notes are on the crystal's structure and ground state.", "The gap of a halide in r²SCAN+rVV10 is typically 25 to 35% too narrow, by our tests."], "caution": "Some of these results are doubtful; see the notes after them.", "values": {"filled_shells": {"K 3p": {"electrons_per_atom": 6.0, "centre_eV": -11.35, "lower_mark_eV": -11.5, "upper_mark_eV": -11.2}, "Br 4p": {"electrons_per_atom": 5.8, "centre_eV": -0.42, "lower_mark_eV": -0.9, "upper_mark_eV": -0.1}, "Cl 3p": {"electrons_per_atom": 5.8, "centre_eV": -0.98, "lower_mark_eV": -1.3, "upper_mark_eV": -0.6}}, "shares_within_0.3_eV_of_the_valence_band_top_percent": {"Br 4p": 95, "Cl 3p": 4, "the rest": 1}, "shares_within_0.3_eV_of_the_conduction_band_bottom_percent": {"Br 4p": 1, "Cl 3p": 1, "the rest": 98}, "shares_of_the_highest_filled_state_percent": {"Br 4p": 94, "Cl 3p": 5, "the rest": 1}, "shares_of_the_lowest_empty_state_percent": {"the rest": 100}}, "structure": {"cell": {"a": 4.515, "c": 22.138}, "sites": [["K", "6c", 0, 0, 0.2459], ["Br", "3a", 0, 0, 0], ["Cl", "3b", 0, 0, 0.5]], "relaxed_in": "r²SCAN+rVV10", "starting_structure": "a calculated one from the Materials Project"}, "ground_state": {"method": "r²SCAN+rVV10", "program": "our DFT code", "energy_above_hull_meV_per_atom": 3, "magnetic_order": "none"}, "notes_on_the_results": {"notes": ["The highest energy at which K 3p holds most of the states is −11.08 eV, and the next band begins 9.60 eV above that.", "The rest of the states lies in shells that aren't named, such as most elements' outer s, or in no orbital, as between the atoms. At the conduction-band bottom it is so large that the named shells are a poor description. Most metals' empty p shells aren't projected on, so their neighbours' counts and shares take in part of that weight."]}, "run_times": {"this_property": ["Our DFT code, r²SCAN+rVV10 single point with density of states (4 atoms, 7×7×7 k-mesh, 15×15×15 k-mesh for the density of states): 8 s on 16 vCPUs (Intel Xeon)."]}}